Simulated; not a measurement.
{"material": "GaN with B on 25% of the cation sites, stress-free", "series": ["GaN with 12 X on cation sites, in a cell of 48 formula units, stress-free: the element X changes", "GaN with n B on cation sites, in a cell of 48 formula units, stress-free: the number n changes"], "method": "Plane-wave PAW DFT in our DFT code, with static nuclei, in a neutral periodic cell of 48 formula units, Ga36B12N48. Structures were searched with the learned potential PET-MAD, which also proposed the steps, and relaxed on r²SCAN+rVV10's forces at the k-point (¼, ¼, ¼). Values in r²SCAN, PBEsol and LDA are each relaxed again in that functional, on its own lattice, and HSE06's are single points on the r²SCAN+rVV10 structures. Energies, gaps and charges are taken on four k-points that include Γ, after a search for lower electronic states, which also tries spin in the main method, and in the others if the gap is narrow. A gap is between the last filled and the first empty level there, a defect's included. The smooth cutoff is centred at 570 eV, or 510 eV in HSE06. The cell's size and c/a are free, and it keeps its hexagonal or cubic shape. The cations are in one fixed quasi-random arrangement. Coordinations are Hoppe's effective ones, with their weighted bond lengths. The layered structure is the wurtzite's own cell, relaxed with each column's mean buckling held at zero, so it needn't be a minimum. Rock salt and zinc blende have a quasi-random arrangement of their own. Two cells' levels are lined up by the mean electrostatic potential at their N atoms. There is no vibrational, surface or interface energy.", "known_errors": ["The checks against measurements give mean differences, for r²SCAN+rVV10 unless another method is named. Our marks were set beforehand. A value's is in brackets, and changes between compositions or stresses have to be within 50% of their size, with 80% going the right way.", "The lattice constant a, against AlScN and GaScN films: 0.8% off on 13 values (mark 1%); the changes are 31% off; 9 of 9 go the right way. This met our marks.", "The ratio c/a, against AlScN, AlBN, GaScN and ZnMgO films: 0.9% off on 20 values (mark 1.5%); the changes are 33% off; 12 of 12 go the right way. This met our marks.", "The HSE06 gap, against AlScN, AlBN, AlYN and ZnMgO films: 12% off on 13 values (mark 10%); the changes are 39% off; 7 of 8 go the right way. This missed our marks.", "The dopant's share past which rock salt is lower than wurtzite, against where it first appears in films: 33% off on 4 values (mark 25%). This missed our marks. It's 49% against 35 to 40% in AlScN, 37% against 58% in ZnMgO, and 19% against 30% in AlCrN.", "Other dopants weren't checked, nor the effects of vacancies or strain.", "VASP's r²SCAN+rVV10 differs by 1% on 7 energies (of 339 meV per formula unit on average).", "In undoped crystals, on 33 energies (of 350 meV per formula unit on average), the differences from the RPA are 3% for r²SCAN+rVV10, 5% for r²SCAN, 9% for PBEsol, 6% for LDA and 4% for HSE06.", "A doped cell's stress-free phases are searched twice, the second time harder. So a lower form may remain.", "Another quasi-random arrangement of the dopants changed 36 energies between phases by 5% on average, and 27 meV per formula unit at most."], "energy_over_the_wurtzite_phase_meV_per_formula_unit": {"layered hexagonal (held flat)": {"r²SCAN+rVV10": 344.6, "r²SCAN": 326.4, "PBEsol": 349.1, "LDA": 375.4, "HSE06": 330.9, "methods_agree_on_the_sign": "yes"}, "zinc blende": {"r²SCAN+rVV10": 13.5, "r²SCAN": 14.2, "PBEsol": 12.3, "LDA": 10.7, "HSE06": 18.9, "methods_agree_on_the_sign": "yes"}}, "lowest_of_these": {"r²SCAN+rVV10": "wurtzite", "r²SCAN": "wurtzite", "PBEsol": "wurtzite", "LDA": "wurtzite", "HSE06": "wurtzite"}, "changes": {"from": "GaN, stress-free", "the layered hexagonal (held flat) phase's energy over the wurtzite phase's, in meV per formula unit": {"r²SCAN+rVV10": -145.6, "r²SCAN": -169.0, "PBEsol": -119.0, "LDA": -111.6, "HSE06": -158.8, "methods_agree_on_the_sign": "yes"}, "the zinc blende phase's energy over the wurtzite phase's, in meV per formula unit": {"r²SCAN+rVV10": -0.2, "r²SCAN": 0.2, "PBEsol": 0.7, "LDA": -0.1, "HSE06": 0.0, "methods_agree_on_the_sign": "too close to tell"}, "the wurtzite phase's gap, in eV": {"r²SCAN+rVV10": 0.58, "r²SCAN": 0.54, "PBEsol": 0.6, "LDA": 0.63, "HSE06": 0.6, "methods_agree_on_the_sign": "yes"}, "the wurtzite phase's last filled and first empty levels, in eV": {"HSE06": [0.33, 0.92]}}, "phases": {"wurtzite": {"search": "PET-MAD relaxed 51 starts, of which 51 kept this phase, and r²SCAN+rVV10 refined 2.", "r²SCAN+rVV10": {"a_A": 3.019, "c_A": 4.964, "c_over_a": 1.644, "mean_u": 0.38, "least_and_most_buckling_of_a_column_A": [0.15, 0.82], "volume_per_cation_site_A3": 19.59, "by_element": {"Ga": {"coordination": 4.0, "bond_A": 1.927, "bader_charge_e": 1.66}, "B": {"coordination": 3.8, "bond_A": 1.625, "bader_charge_e": 2.21}, "N": {"coordination": 3.2, "bond_A": 1.783, "bader_charge_e": -1.8}}}, "r²SCAN": {"a_A": 3.025, "c_A": 4.975}, "PBEsol": {"a_A": 3.022, "c_A": 4.969}, "LDA": {"a_A": 2.995, "c_A": 4.926}, "gap_eV": {"r²SCAN+rVV10": 2.95, "r²SCAN": 2.9, "PBEsol": 2.49, "LDA": 2.76, "HSE06": 3.86}}, "layered hexagonal (held flat)": {"r²SCAN+rVV10": {"a_A": 3.059, "c_A": 5.23, "c_over_a": 1.709, "mean_u": 0.5, "least_and_most_buckling_of_a_column_A": [0.0, 0.0], "volume_per_cation_site_A3": 21.2, "by_element": {"Ga": {"coordination": 3.3, "bond_A": 1.89, "bader_charge_e": 1.68}, "B": {"coordination": 2.9, "bond_A": 1.493, "bader_charge_e": 2.26}, "N": {"coordination": 2.3, "bond_A": 1.668, "bader_charge_e": -1.83}}}, "r²SCAN": {"a_A": 3.056, "c_A": 5.336}, "PBEsol": {"a_A": 3.064, "c_A": 5.236}, "LDA": {"a_A": 3.042, "c_A": 5.147}, "gap_eV": {"r²SCAN+rVV10": 2.5, "r²SCAN": 2.5, "PBEsol": 2.04, "LDA": 2.27, "HSE06": 3.39}, "last_filled_and_first_empty_levels'_shifts_from_the_wurtzite_phase_eV": {"HSE06": [-0.02, -0.48]}}, "rock salt": {"search": "PET-MAD relaxed 27 starts, of which 0 kept this phase, and r²SCAN+rVV10 refined 2.", "not_found": "In r²SCAN+rVV10 it distorted past our own limit of 0.40 Å rms. It ended 0.99 Å rms from that lattice's sites. That end lies at +510.5 meV per formula unit from the wurtzite phase."}, "zinc blende": {"search": "PET-MAD relaxed 51 starts, of which 51 kept this phase, and r²SCAN+rVV10 refined 2.", "r²SCAN+rVV10": {"a_A": 4.278, "volume_per_cation_site_A3": 19.57, "by_element": {"Ga": {"coordination": 4.0, "bond_A": 1.925, "bader_charge_e": 1.65}, "B": {"coordination": 3.8, "bond_A": 1.63, "bader_charge_e": 2.2}, "N": {"coordination": 3.2, "bond_A": 1.789, "bader_charge_e": -1.78}}}, "r²SCAN": {"a_A": 4.286}, "PBEsol": {"a_A": 4.281}, "LDA": {"a_A": 4.24}, "gap_eV": {"r²SCAN+rVV10": 2.87, "r²SCAN": 2.83, "PBEsol": 2.43, "LDA": 2.75, "HSE06": 3.77}, "last_filled_and_first_empty_levels'_shifts_from_the_wurtzite_phase_eV": {"HSE06": [-0.08, -0.17]}}}, "r²SCAN+rVV10_structure_of_the_wurtzite_phase": {"cell_A": [[9.057, 0.0, 0.0], [0.0, 10.458, 0.0], [0.0, 0.0, 9.929]], "fractional_positions": {"Ga": "0.0047 0.9912 0.0025; 0.1805 0.2427 0.9960; 0.9966 0.1731 0.2528; 0.1673 0.4229 0.2452; 0.0089 0.9970 0.5033; 0.1803 0.2475 0.5075; 0.0064 0.1621 0.7531; 0.1830 0.4195 0.7503; 0.0011 0.5067 0.0080; 0.0014 0.6696 0.2448; 0.1805 0.9111 0.2459; 0.0043 0.5047 0.4952; 0.1847 0.7456 0.5013; 0.0123 0.6687 0.7584; 0.1876 0.9129 0.7553; 0.3390 0.1614 0.2438; 0.5003 0.4228 0.2396; 0.4846 0.2536 0.5116; 0.3389 0.5042 0.9854; 0.4931 0.7550 0.0078; 0.4967 0.9097 0.2469; 0.4871 0.7443 0.4962; 0.4905 0.9205 0.7569; 0.8279 0.2507 0.0071; 0.6590 0.1767 0.2401; 0.6539 0.0058 0.5017; 0.8294 0.2545 0.4976; 0.6509 0.1716 0.7623; 0.8276 0.4159 0.7504; 0.6612 0.4925 0.0088; 0.8241 0.7546 0.0077; 0.8220 0.9155 0.2486; 0.6522 0.4985 0.4960; 0.8283 0.7507 0.4993; 0.6510 0.6551 0.7513; 0.8241 0.9157 0.7593", "B": "0.1872 0.7534 0.9986; 0.3490 0.9995 0.0004; 0.4976 0.2389 0.9923; 0.3356 0.0042 0.4980; 0.3379 0.1694 0.7493; 0.4891 0.4163 0.7584; 0.3422 0.6579 0.2394; 0.3320 0.5001 0.4498; 0.3392 0.6623 0.7551; 0.6519 0.0080 0.0073; 0.8311 0.4263 0.2565; 0.6657 0.6588 0.2570", "N": "0.0009 0.9951 0.1951; 0.1703 0.2515 0.1894; 0.0044 0.1710 0.4452; 0.1917 0.4261 0.4446; 0.0055 0.9868 0.6971; 0.1927 0.2397 0.7029; 0.9995 0.1629 0.9447; 0.1647 0.4158 0.9435; 0.9776 0.4927 0.2020; 0.1968 0.7376 0.1726; 0.0061 0.6777 0.4368; 0.1960 0.9242 0.4462; 0.0026 0.4975 0.6873; 0.1985 0.7334 0.6941; 0.0249 0.6912 0.9556; 0.1972 0.9073 0.9524; 0.3386 0.9996 0.1584; 0.4925 0.2573 0.1547; 0.3360 0.1424 0.4382; 0.4690 0.4232 0.4348; 0.3378 0.0258 0.6751; 0.4728 0.2631 0.7051; 0.3527 0.1512 0.9293; 0.5015 0.3881 0.9274; 0.3350 0.5216 0.1819; 0.5008 0.7249 0.2038; 0.3322 0.6411 0.4094; 0.4741 0.9241 0.4445; 0.3593 0.5128 0.7235; 0.4757 0.7422 0.6957; 0.3198 0.6809 0.9265; 0.5004 0.9357 0.9554; 0.6600 0.0051 0.1686; 0.8291 0.2798 0.2005; 0.6544 0.1761 0.4339; 0.8310 0.4233 0.4191; 0.6597 0.0031 0.6907; 0.8305 0.2445 0.6906; 0.6449 0.1577 0.9573; 0.8343 0.4204 0.9393; 0.6848 0.5098 0.2070; 0.8041 0.7382 0.2006; 0.6609 0.6675 0.4194; 0.8279 0.9232 0.4401; 0.6383 0.4792 0.6924; 0.8283 0.7418 0.6934; 0.6587 0.6622 0.9411; 0.8011 0.9318 0.9526"}}, "run_times": ["one phase's search with PET-MAD, and its r²SCAN+rVV10 relaxations in our DFT code, 5 runs (96 atoms): 161 to 779 s each on 4 vCPUs (AMD EPYC).", "one phase's search with PET-MAD, and its r²SCAN+rVV10 relaxations in our DFT code (96 atoms): 520 s on 8 vCPUs (AMD EPYC).", "one route's r²SCAN+rVV10 relaxations and elastic bands in our DFT code, with starts and steps from PET-MAD (96 atoms): 1,042 s on 4 vCPUs (AMD EPYC).", "r²SCAN+rVV10 single points in our DFT code, with a search for lower electronic states and Bader charges (96 atoms): 235 s on 16 vCPUs (AMD EPYC).", "the phases, bands and saddle relaxed again in r²SCAN, in our DFT code, with steps from PET-MAD (96 atoms): 650 s on 8 vCPUs (AMD EPYC).", "r²SCAN single points in our DFT code, with a search for lower electronic states (96 atoms): 38 s on 16 vCPUs (AMD EPYC).", "the phases, bands and saddle relaxed again in PBEsol, in our DFT code, with steps from PET-MAD (96 atoms): 423 s on 8 vCPUs (AMD EPYC).", "PBEsol single points in our DFT code, with a search for lower electronic states (96 atoms): 32 s on 16 vCPUs (AMD EPYC).", "the phases, bands and saddle relaxed again in LDA, in our DFT code, with steps from PET-MAD (96 atoms): 405 s on 8 vCPUs (AMD EPYC).", "LDA single points in our DFT code, with a search for lower electronic states (96 atoms): 39 s on 16 vCPUs (AMD EPYC).", "HSE06 single points in our DFT code, with a search for lower electronic states (96 atoms): 29 s on one H200."]}